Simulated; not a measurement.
{"formula": "Cs2KMoF6", "space_group": "Fm-3m", "property": "dielectric response", "method": {"name": "r²SCAN+U (U = 2.7 eV on Mo) finite displacements for the vibrations and the Born charges, by forces and Berry phases, and HSE06 perturbation theory for the electronic permittivity, at 0 K, in its magnetic order", "program": "dft", "known_error": "In our tests of this method on magnetic insulators in which HSE06 gave a value, most of them with a U, the electronic permittivity was typically 5% from the measured one (12 crystals, whose mean errors reached 10%), and the static one typically 7% (15, many measured at room temperature, whose mean errors reached 21%), but no tested crystal had a moment on a 4d or 5d metal."}, "notes": ["Perturbation theory here doesn't take r²SCAN with spin, so the electronic permittivity is HSE06's, on the same structure.", "The indices and the reflectance, at normal incidence, hold well below the gap and above the vibrations, and the polarisability is by Clausius and Mossotti's relation.", "Tensors have x along a and y in the plane of a and b, and a Born tensor is that of the atom at its site's listed position, with a row for each direction of the field.", "The listed frequencies are harmonic, at Γ and transverse, with each degenerate set given once. Stability away from Γ wasn't calculated.", "The remaining notes are on the crystal's structure and ground state.", "The gap in r²SCAN+U may be too narrow, but a U on Mo or W can also open a gap in a crystal that is really a metal.", "r²SCAN+U can choose the wrong magnetic order, or give one to a crystal that really has none."], "caution": "The crystal's structure or ground state is in some doubt; see the notes after the results.", "values": {"static_permittivity": 7.2, "electronic_permittivity": 2.24, "ionic_permittivity": 4.96, "refractive_index": 1.5, "principal_refractive_indices": [1.496, 1.496, 1.496], "birefringence": 0.0, "reflectance_below_the_gap": 0.039, "electronic_polarisability_Å3_per_formula_unit": 13.7, "static_permittivity_tensor": [[7.2, 0, 0], [0, 7.2, 0], [0, 0, 7.2]], "electronic_permittivity_tensor": [[2.24, 0, 0], [0, 2.24, 0], [0, 0, 2.24]], "born_charges_e": [{"site": "Cs", "mean": 1.33}, {"site": "K", "mean": 1.3}, {"site": "Mo", "mean": 2.98}, {"site": "F", "mean": -1.16, "tensor": [[-1.77, 0, 0], [0, -0.85, 0], [0, 0, -0.85]]}], "infrared_active_frequencies_cm-1": [70, 164, 225, 459], "permittivity_that_each_adds": [3.35, 1.01, 0.05, 0.55], "other_optical_frequencies_cm-1": [40, 58, 159, 165, 443, 524], "highest_polar_longitudinal_frequency_cm-1": 516}, "structure": {"cell": {"a": 9.219}, "sites": [["Cs", "8c", 0.25, 0.25, 0.25], ["K", "4a", 0, 0, 0], ["Mo", "4b", 0.5, 0.5, 0.5], ["F", "24e", 0.2758, 0, 0]], "relaxed_in": "r²SCAN+U (U = 2.7 eV on Mo)", "starting_structure": "a calculated one from the Materials Project"}, "ground_state": {"method": "r²SCAN+U", "program": "dft", "energy_above_hull_meV_per_atom": 0, "magnetic_order": "ferromagnetic", "kind_of_order_is_decided_in_this_method": false}, "notes_on_the_results": {"notes": ["Of the 4.96 that the ions add to the mean permittivity, 3.35 comes from the vibration at 70 cm⁻¹ (kinetic energy 48% Cs, 26% F and 20% Mo), 1.01 from that at 164 cm⁻¹ (68% K and 32% F) and 0.55 from that at 459 cm⁻¹ (71% F and 28% Mo). The polar vibrations' mean frequency, weighted by what each adds and taken over inverse squares, is 82 cm⁻¹.", "The lowest optical vibration's kinetic energy is 100% F, and the highest one's 100% F.", "The structure's symmetry forbids piezoelectricity.", "For comparison, the crystal was relaxed again and calculated wholly in PBEsol, with a U of 4.38 eV on Mo. Its volume there is 1.2% smaller. Its gap on the k-mesh is then 4.09 eV. That gives a mean electronic permittivity of 2.39 and a static one of 9.27, with the lowest vibration at 19i cm⁻¹. That relaxation, and any run in PBEsol with phonons or Berry phases, count in this record's times, but not in its values.", "The remaining notes are on the crystal's structure and ground state.", "The magnetic order is undecided, since the lowest states are too close to rank with confidence.", "The gap depends on the order: in r²SCAN+U and on the same k-points, another state, with opposed spins and no net moment, has a gap that is 0.09 eV wider."]}, "run_times": {"this_property": ["r²SCAN+U finite-difference Γ-point phonons with their ground state (10 atoms, 4×4×4 k-mesh, spin-polarised): 30 s on 16 vCPUs (AMD EPYC).", "r²SCAN+U single point with Berry-phase polarisation, 7 runs (10 atoms, 4×4×4 k-mesh, spin-polarised): 10 to 20 s each on 4 vCPUs (AMD EPYC), summing to 1.7 min.", "HSE06 single point (10 atoms, 16 k-points, spin-polarised): 10 s on 16 vCPUs (AMD EPYC).", "HSE06 DFPT permittivity and Born charges with their ground state (10 atoms, 16 k-points, further k-points of its own for the field's response, spin-polarised): 85 s on 16 vCPUs (AMD EPYC).", "PBEsol+U single point, 2 runs (10 atoms, spin-polarised): 8 s (6×6×6 k-mesh) and 9 s (4×4×4 k-mesh) on 4 vCPUs (AMD EPYC).", "PBEsol+U relaxation (10 atoms, 4×4×4 k-mesh, spin-polarised, 5 steps): 12 s on 4 vCPUs (AMD EPYC).", "PBEsol+U single point with band energies, 2 runs (10 atoms, 6×6×6 k-mesh, spin-polarised): 12 s (bands at 32 k-points) and 13 s (bands at 11 k-points) on 4 vCPUs (AMD EPYC).", "PBEsol+U DFPT Γ-point phonons, permittivity and Born charges with their ground state (10 atoms, 4×4×4 k-mesh, further k-points of its own for the field's response, spin-polarised): 25 s on 16 vCPUs (AMD EPYC).", "Together these used 51 vCPU-minutes."]}}